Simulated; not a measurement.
{"series": "Added H atoms in amorphous In–Al oxide (In:Al = 2:1)", "what_changes": "the site", "about": "These values are gathered from the members' own records, and the series may have further members that aren't given here. A pair of members is compared in the methods that have both. The methods disagree on it if two put it in opposite orders, each by more than any stated margin, and it's otherwise too close to tell if one is within that margin. Signs are counted likewise. A percentage is null where the mean size is within the margin. Agreement between methods doesn't show that they're right.", "quantities": [{"quantity": "the level (+1/−1) from the conduction edge, in eV", "methods_and_checks": ["Plane-wave PAW DFT, in periodic amorphous cells of 52 to 72 metal atoms that a learned potential quenched and r²SCAN relaxed. r²SCAN found the structures, and the hybrids are single points there. DD-PBE0 has 1/ε∞ of exact exchange, and HISS is a double range-separated hybrid. \"HSE06, relaxed\" is no single point, but has each structure converged again in HSE06. At each charge DFT relaxed starting structures about the site, and for a full shell that stayed there a learned potential proposed more. The lowest form at the site was taken, which needn't be the lowest in the cell. Where hops were searched, it then settled, step by step, into any lower minimum that it reaches with its electrons kept, either over less than 0.2 eV or, if that minimum is no hop away, by a way no higher than its lowest hop. Values are for the settled form unless they say otherwise. H was searched throughout one sphere, of radius 3.5 Å about an O, so its forms lie at different places. At +1 it's a hydroxyl. At −1 it was searched as H⁻ on metal, and separately as a hydroxyl beside two electrons that metals trap within 4.2 Å of the H, and a level takes the lower of those in each method unless it says otherwise. That second search mostly began by drawing two metals together as the O between them made way, or by making room for a lone pair on any Sn, Sb or Ge. It had no learned potential, hops or settling, so how fast its form arises is unknown, and charge 0 wasn't started from it. A formation energy has the Fermi level at the conduction edge, counts O from ½O₂ and H from ½H₂ at rest, and has Kumagai and Oba's correction for a charge's images. A level (q/q′) is the Fermi level at which those charges tie. Levels are counted from the same method's conduction edge in the perfect cell, with its atoms at rest, so a negative one is in the gap and a positive one in the band. A site that has no such form, as one that traps nothing, has no value. A random sample of defects was repeated, across some tens of amorphous oxides of In or Sn with various other cations. From each method's conduction edge, 136 levels lay on average 0.53 eV higher in r²SCAN than in the RPA with G₀W₀'s edge, and 0.38 higher in HSE06 (20 and 14% of G₀W₀'s gap). DD-PBE0's and HISS's differed from the RPA's by 2 and 4% of it (root mean squares), though their gaps are 19 and 23% wider. None of those was a one-electron level, or that of a hydroxyl's own search. Shallow forms may ionise in a larger cell. Nothing that this method gives for defects in this film has been checked against measurements. Against six measured amorphous oxides with Sn or Mg, HSE06's gaps were on average 31% too narrow, and HISS's and DD-PBE0's 12 and 15% off (root mean squares). What follows is of the same method in oxides of In, Ga and Zn alone. We found no measured thermodynamic level or formation energy of this defect in an amorphous film, so those and their trends with composition are unchecked. r²SCAN and HSE06 make H a shallow donor in crystalline ZnO, In₂O₃ and β-Ga₂O₃, as H or muonium is observed to be, while DD-PBE0 and HISS put its (+1/−1) level 0.3 eV under β-Ga₂O₃'s conduction edge. In dense amorphous InGaZnO₄ each method makes the lowest H⁺ stabler than the lowest H⁻ up to the conduction edge, in all eight cells, and in HSE06 no neutral atom was stable at any of 58 sites, as measured carriers and muons imply. A hydroxyl beside two trapped electrons, which was searched after that check, is stabler than the cell's lowest H⁺ at the edge in one of them in DD-PBE0 and HISS, and in none in r²SCAN or HSE06. With no bar set, H⁻'s filled level there (at the 50 or so sites where it stood out from the valence band) was on average 27% shallower in HSE06 than a measured state that grows with H but may be OH's, and 3 to 6% deeper in HISS and DD-PBE0. Five of hydrogen's harmonic wavenumbers in crystalline ZnO and In₂O₃ were 5.3% from measured ones in r²SCAN (root mean square, with the stretches' anharmonicity taken out), which just misses our bar of 5%. HSE06's gap of amorphous InGaZnO₄ is 21% under measured ones, and DD-PBE0's and HISS's are 8 to 9% over."], "members": [{"member": "cell 1, site 114", "r²SCAN": 0.86, "HSE06": 0.71, "DD-PBE0": 0.29, "HISS": 0.39, "HSE06, relaxed": 0.68}, {"member": "cell 1, site 133", "note": "Its trapped form is shallow in r²SCAN.", "r²SCAN": 0.79, "HSE06": 0.77, "DD-PBE0": 0.43, "HISS": 0.54, "HSE06, relaxed": 0.66}, {"member": "cell 2, site 137", "note": "Its trapped form is shallow in r²SCAN.", "r²SCAN": 0.42, "HSE06": 0.19, "DD-PBE0": -0.24, "HISS": -0.17, "HSE06, relaxed": 0.16}, {"member": "cell 2, site 83", "r²SCAN": 0.42, "HSE06": 0.25, "DD-PBE0": -0.17, "HISS": -0.06, "HSE06, relaxed": 0.22}, {"member": "cell 3, site 121", "note": "Its trapped form is shallow in r²SCAN.", "r²SCAN": 0.73, "HSE06": 0.55, "DD-PBE0": 0.14, "HISS": 0.31, "HSE06, relaxed": 0.49}, {"member": "cell 3, site 60", "r²SCAN": 0.57, "HSE06": 0.37, "DD-PBE0": -0.06, "HISS": 0.04, "HSE06, relaxed": 0.33}, {"member": "cell 4, site 117", "note": "Its trapped form is shallow in r²SCAN.", "r²SCAN": 0.83, "HSE06": 0.68, "DD-PBE0": 0.28, "HISS": 0.45, "HSE06, relaxed": 0.62}, {"member": "cell 4, site 121", "r²SCAN": 0.51, "HSE06": 0.33, "DD-PBE0": -0.1, "HISS": -0.02, "HSE06, relaxed": 0.28}, {"member": "cell 5, site 133", "r²SCAN": 0.63, "HSE06": 0.54, "DD-PBE0": 0.13, "HISS": 0.32, "HSE06, relaxed": 0.48}, {"member": "cell 5, site 149", "note": "Its trapped form is shallow in r²SCAN.", "r²SCAN": 0.71, "HSE06": 0.57, "DD-PBE0": 0.18, "HISS": 0.37, "HSE06, relaxed": 0.49}, {"member": "cell 6, site 135", "r²SCAN": 0.79, "HSE06": 0.64, "DD-PBE0": 0.23, "HISS": 0.37, "HSE06, relaxed": 0.59}, {"member": "cell 6, site 69", "r²SCAN": 0.52, "HSE06": 0.36, "DD-PBE0": -0.06, "HISS": 0.04, "HSE06, relaxed": 0.31}], "agreement": {"margin": 0.05, "all methods": {"on_each_member's_sign": {"agree": 7, "disagree": 5}, "on_each_pair's_order": {"agree": 49, "disagree": 2, "too_close_to_tell": 15}}, "HSE06 against r²SCAN": {"on_each_member's_sign": {"agree": 12, "disagree": 0}, "on_each_pair's_order": {"agree": 54, "disagree": 1, "too_close_to_tell": 11}, "mean_difference": -0.152, "mean_absolute_difference_as_percent_of_the_mean_size": 23.4, "mean_absolute_difference_in_changes_between_members_as_percent_of_their_mean_size": 30.6}, "DD-PBE0 against r²SCAN": {"on_each_member's_sign": {"agree": 7, "disagree": 5}, "on_each_pair's_order": {"agree": 53, "disagree": 1, "too_close_to_tell": 12}, "mean_difference": -0.561, "mean_absolute_difference_as_percent_of_the_mean_size": 86.5, "mean_absolute_difference_in_changes_between_members_as_percent_of_their_mean_size": 43.0}, "HISS against r²SCAN": {"on_each_member's_sign": {"agree": 7, "disagree": 2, "too_close_to_tell": 3}, "on_each_pair's_order": {"agree": 50, "disagree": 1, "too_close_to_tell": 15}, "mean_difference": -0.433, "mean_absolute_difference_as_percent_of_the_mean_size": 66.8, "mean_absolute_difference_in_changes_between_members_as_percent_of_their_mean_size": 62.7}, "HSE06, relaxed against r²SCAN": {"on_each_member's_sign": {"agree": 12, "disagree": 0}, "on_each_pair's_order": {"agree": 54, "disagree": 0, "too_close_to_tell": 12}, "mean_difference": -0.206, "mean_absolute_difference_as_percent_of_the_mean_size": 31.7, "mean_absolute_difference_in_changes_between_members_as_percent_of_their_mean_size": 23.1}}}, {"quantity": "the level (+1/−1) from the conduction edge once each charge has made the most downhill of its lowest few hops, if any, in eV", "methods_and_checks": ["Plane-wave PAW DFT, in periodic amorphous cells of 52 to 72 metal atoms that a learned potential quenched and r²SCAN relaxed. r²SCAN found the structures, and the hybrids are single points there. DD-PBE0 has 1/ε∞ of exact exchange, and HISS is a double range-separated hybrid. \"HSE06, relaxed\" is no single point, but has each structure converged again in HSE06. At each charge DFT relaxed starting structures about the site, and for a full shell that stayed there a learned potential proposed more. The lowest form at the site was taken, which needn't be the lowest in the cell. Where hops were searched, it then settled, step by step, into any lower minimum that it reaches with its electrons kept, either over less than 0.2 eV or, if that minimum is no hop away, by a way no higher than its lowest hop. Values are for the settled form unless they say otherwise. H was searched throughout one sphere, of radius 3.5 Å about an O, so its forms lie at different places. At +1 it's a hydroxyl. At −1 it was searched as H⁻ on metal, and separately as a hydroxyl beside two electrons that metals trap within 4.2 Å of the H, and a level takes the lower of those in each method unless it says otherwise. That second search mostly began by drawing two metals together as the O between them made way, or by making room for a lone pair on any Sn, Sb or Ge. It had no learned potential, hops or settling, so how fast its form arises is unknown, and charge 0 wasn't started from it. A formation energy has the Fermi level at the conduction edge, counts O from ½O₂ and H from ½H₂ at rest, and has Kumagai and Oba's correction for a charge's images. A level (q/q′) is the Fermi level at which those charges tie. Levels are counted from the same method's conduction edge in the perfect cell, with its atoms at rest, so a negative one is in the gap and a positive one in the band. A site that has no such form, as one that traps nothing, has no value. A random sample of defects was repeated, across some tens of amorphous oxides of In or Sn with various other cations. From each method's conduction edge, 136 levels lay on average 0.53 eV higher in r²SCAN than in the RPA with G₀W₀'s edge, and 0.38 higher in HSE06 (20 and 14% of G₀W₀'s gap). DD-PBE0's and HISS's differed from the RPA's by 2 and 4% of it (root mean squares), though their gaps are 19 and 23% wider. None of those was a one-electron level, or that of a hydroxyl's own search. Shallow forms may ionise in a larger cell. Nothing that this method gives for defects in this film has been checked against measurements. Against six measured amorphous oxides with Sn or Mg, HSE06's gaps were on average 31% too narrow, and HISS's and DD-PBE0's 12 and 15% off (root mean squares). What follows is of the same method in oxides of In, Ga and Zn alone. We found no measured thermodynamic level or formation energy of this defect in an amorphous film, so those and their trends with composition are unchecked. r²SCAN and HSE06 make H a shallow donor in crystalline ZnO, In₂O₃ and β-Ga₂O₃, as H or muonium is observed to be, while DD-PBE0 and HISS put its (+1/−1) level 0.3 eV under β-Ga₂O₃'s conduction edge. In dense amorphous InGaZnO₄ each method makes the lowest H⁺ stabler than the lowest H⁻ up to the conduction edge, in all eight cells, and in HSE06 no neutral atom was stable at any of 58 sites, as measured carriers and muons imply. A hydroxyl beside two trapped electrons, which was searched after that check, is stabler than the cell's lowest H⁺ at the edge in one of them in DD-PBE0 and HISS, and in none in r²SCAN or HSE06. With no bar set, H⁻'s filled level there (at the 50 or so sites where it stood out from the valence band) was on average 27% shallower in HSE06 than a measured state that grows with H but may be OH's, and 3 to 6% deeper in HISS and DD-PBE0. Five of hydrogen's harmonic wavenumbers in crystalline ZnO and In₂O₃ were 5.3% from measured ones in r²SCAN (root mean square, with the stretches' anharmonicity taken out), which just misses our bar of 5%. HSE06's gap of amorphous InGaZnO₄ is 21% under measured ones, and DD-PBE0's and HISS's are 8 to 9% over."], "members": [{"member": "cell 1, site 114", "r²SCAN": 0.86, "HSE06": 0.71, "DD-PBE0": 0.29, "HISS": 0.39, "HSE06, relaxed": 0.68}, {"member": "cell 1, site 133", "note": "Its trapped form is shallow in r²SCAN.", "r²SCAN": 0.79, "HSE06": 0.77, "DD-PBE0": 0.43, "HISS": 0.54, "HSE06, relaxed": 0.66}, {"member": "cell 2, site 137", "note": "Its trapped form is shallow in r²SCAN.", "r²SCAN": 0.42, "HSE06": 0.19, "DD-PBE0": -0.24, "HISS": -0.17, "HSE06, relaxed": 0.16}, {"member": "cell 2, site 83", "r²SCAN": 0.42, "HSE06": 0.25, "DD-PBE0": -0.17, "HISS": -0.06, "HSE06, relaxed": 0.22}, {"member": "cell 3, site 121", "note": "Its trapped form is shallow in r²SCAN.", "r²SCAN": 0.73, "HSE06": 0.55, "DD-PBE0": 0.14, "HISS": 0.31, "HSE06, relaxed": 0.49}, {"member": "cell 3, site 60", "r²SCAN": 0.57, "HSE06": 0.37, "DD-PBE0": -0.06, "HISS": 0.04, "HSE06, relaxed": 0.33}, {"member": "cell 4, site 117", "note": "Its trapped form is shallow in r²SCAN.", "r²SCAN": 0.83, "HSE06": 0.68, "DD-PBE0": 0.28, "HISS": 0.45, "HSE06, relaxed": 0.62}, {"member": "cell 4, site 121", "r²SCAN": 0.51, "HSE06": 0.33, "DD-PBE0": -0.1, "HISS": -0.02, "HSE06, relaxed": 0.28}, {"member": "cell 5, site 133", "r²SCAN": 0.63, "HSE06": 0.54, "DD-PBE0": 0.13, "HISS": 0.32, "HSE06, relaxed": 0.48}, {"member": "cell 5, site 149", "note": "Its trapped form is shallow in r²SCAN.", "r²SCAN": 0.71, "HSE06": 0.57, "DD-PBE0": 0.18, "HISS": 0.37, "HSE06, relaxed": 0.49}, {"member": "cell 6, site 135", "r²SCAN": 0.79, "HSE06": 0.64, "DD-PBE0": 0.23, "HISS": 0.37, "HSE06, relaxed": 0.59}, {"member": "cell 6, site 69", "r²SCAN": 0.52, "HSE06": 0.36, "DD-PBE0": -0.06, "HISS": 0.04, "HSE06, relaxed": 0.31}], "agreement": {"margin": 0.05, "all methods": {"on_each_member's_sign": {"agree": 7, "disagree": 5}, "on_each_pair's_order": {"agree": 49, "disagree": 2, "too_close_to_tell": 15}}, "HSE06 against r²SCAN": {"on_each_member's_sign": {"agree": 12, "disagree": 0}, "on_each_pair's_order": {"agree": 54, "disagree": 1, "too_close_to_tell": 11}, "mean_difference": -0.152, "mean_absolute_difference_as_percent_of_the_mean_size": 23.4, "mean_absolute_difference_in_changes_between_members_as_percent_of_their_mean_size": 30.6}, "DD-PBE0 against r²SCAN": {"on_each_member's_sign": {"agree": 7, "disagree": 5}, "on_each_pair's_order": {"agree": 53, "disagree": 1, "too_close_to_tell": 12}, "mean_difference": -0.561, "mean_absolute_difference_as_percent_of_the_mean_size": 86.5, "mean_absolute_difference_in_changes_between_members_as_percent_of_their_mean_size": 43.0}, "HISS against r²SCAN": {"on_each_member's_sign": {"agree": 7, "disagree": 2, "too_close_to_tell": 3}, "on_each_pair's_order": {"agree": 50, "disagree": 1, "too_close_to_tell": 15}, "mean_difference": -0.433, "mean_absolute_difference_as_percent_of_the_mean_size": 66.8, "mean_absolute_difference_in_changes_between_members_as_percent_of_their_mean_size": 62.7}, "HSE06, relaxed against r²SCAN": {"on_each_member's_sign": {"agree": 12, "disagree": 0}, "on_each_pair's_order": {"agree": 54, "disagree": 0, "too_close_to_tell": 12}, "mean_difference": -0.206, "mean_absolute_difference_as_percent_of_the_mean_size": 31.7, "mean_absolute_difference_in_changes_between_members_as_percent_of_their_mean_size": 23.1}}}, {"quantity": "the formation energy at charge +1, in eV", "methods_and_checks": ["Plane-wave PAW DFT, in periodic amorphous cells of 52 to 72 metal atoms that a learned potential quenched and r²SCAN relaxed. r²SCAN found the structures, and the hybrids are single points there. DD-PBE0 has 1/ε∞ of exact exchange, and HISS is a double range-separated hybrid. \"HSE06, relaxed\" is no single point, but has each structure converged again in HSE06. At each charge DFT relaxed starting structures about the site, and for a full shell that stayed there a learned potential proposed more. The lowest form at the site was taken, which needn't be the lowest in the cell. Where hops were searched, it then settled, step by step, into any lower minimum that it reaches with its electrons kept, either over less than 0.2 eV or, if that minimum is no hop away, by a way no higher than its lowest hop. Values are for the settled form unless they say otherwise. H was searched throughout one sphere, of radius 3.5 Å about an O, so its forms lie at different places. At +1 it's a hydroxyl. At −1 it was searched as H⁻ on metal, and separately as a hydroxyl beside two electrons that metals trap within 4.2 Å of the H, and a level takes the lower of those in each method unless it says otherwise. That second search mostly began by drawing two metals together as the O between them made way, or by making room for a lone pair on any Sn, Sb or Ge. It had no learned potential, hops or settling, so how fast its form arises is unknown, and charge 0 wasn't started from it. A formation energy has the Fermi level at the conduction edge, counts O from ½O₂ and H from ½H₂ at rest, and has Kumagai and Oba's correction for a charge's images. A level (q/q′) is the Fermi level at which those charges tie. Levels are counted from the same method's conduction edge in the perfect cell, with its atoms at rest, so a negative one is in the gap and a positive one in the band. A site that has no such form, as one that traps nothing, has no value. A random sample of defects was repeated, across some tens of amorphous oxides of In or Sn with various other cations. From each method's conduction edge, 136 levels lay on average 0.53 eV higher in r²SCAN than in the RPA with G₀W₀'s edge, and 0.38 higher in HSE06 (20 and 14% of G₀W₀'s gap). DD-PBE0's and HISS's differed from the RPA's by 2 and 4% of it (root mean squares), though their gaps are 19 and 23% wider. None of those was a one-electron level, or that of a hydroxyl's own search. Shallow forms may ionise in a larger cell. Nothing that this method gives for defects in this film has been checked against measurements. Against six measured amorphous oxides with Sn or Mg, HSE06's gaps were on average 31% too narrow, and HISS's and DD-PBE0's 12 and 15% off (root mean squares). What follows is of the same method in oxides of In, Ga and Zn alone. We found no measured thermodynamic level or formation energy of this defect in an amorphous film, so those and their trends with composition are unchecked. r²SCAN and HSE06 make H a shallow donor in crystalline ZnO, In₂O₃ and β-Ga₂O₃, as H or muonium is observed to be, while DD-PBE0 and HISS put its (+1/−1) level 0.3 eV under β-Ga₂O₃'s conduction edge. In dense amorphous InGaZnO₄ each method makes the lowest H⁺ stabler than the lowest H⁻ up to the conduction edge, in all eight cells, and in HSE06 no neutral atom was stable at any of 58 sites, as measured carriers and muons imply. A hydroxyl beside two trapped electrons, which was searched after that check, is stabler than the cell's lowest H⁺ at the edge in one of them in DD-PBE0 and HISS, and in none in r²SCAN or HSE06. With no bar set, H⁻'s filled level there (at the 50 or so sites where it stood out from the valence band) was on average 27% shallower in HSE06 than a measured state that grows with H but may be OH's, and 3 to 6% deeper in HISS and DD-PBE0. Five of hydrogen's harmonic wavenumbers in crystalline ZnO and In₂O₃ were 5.3% from measured ones in r²SCAN (root mean square, with the stretches' anharmonicity taken out), which just misses our bar of 5%. HSE06's gap of amorphous InGaZnO₄ is 21% under measured ones, and DD-PBE0's and HISS's are 8 to 9% over."], "members": [{"member": "cell 1, site 114", "note": "Its own metals are In3.", "r²SCAN": -0.75, "HSE06": -0.58, "DD-PBE0": -0.16, "HISS": -0.27, "HSE06, relaxed": -0.55}, {"member": "cell 1, site 133", "note": "Its own metals are In2Al.", "r²SCAN": -0.84, "HSE06": -0.72, "DD-PBE0": -0.3, "HISS": -0.4, "HSE06, relaxed": -0.67}, {"member": "cell 2, site 137", "note": "Its own metals are In2Al.", "r²SCAN": -0.63, "HSE06": -0.52, "DD-PBE0": -0.11, "HISS": -0.23, "HSE06, relaxed": -0.49}, {"member": "cell 2, site 83", "note": "Its own metals are In3.", "r²SCAN": -0.36, "HSE06": -0.22, "DD-PBE0": 0.19, "HISS": 0.1, "HSE06, relaxed": -0.21}, {"member": "cell 3, site 121", "note": "Its own metals are In3.", "r²SCAN": -0.74, "HSE06": -0.63, "DD-PBE0": -0.22, "HISS": -0.35, "HSE06, relaxed": -0.59}, {"member": "cell 3, site 60", "note": "Its own metals are In3.", "r²SCAN": -0.68, "HSE06": -0.52, "DD-PBE0": -0.09, "HISS": -0.17, "HSE06, relaxed": -0.48}, {"member": "cell 4, site 117", "note": "Its own metals are In3.", "r²SCAN": -0.97, "HSE06": -0.81, "DD-PBE0": -0.39, "HISS": -0.47, "HSE06, relaxed": -0.72}, {"member": "cell 4, site 121", "note": "Its own metals are InAl.", "r²SCAN": -0.79, "HSE06": -0.73, "DD-PBE0": -0.3, "HISS": -0.38, "HSE06, relaxed": -0.66}, {"member": "cell 5, site 133", "note": "Its own metals are In3.", "r²SCAN": -0.53, "HSE06": -0.48, "DD-PBE0": -0.08, "HISS": -0.21, "HSE06, relaxed": -0.43}, {"member": "cell 5, site 149", "note": "Its own metals are In3.", "r²SCAN": -0.88, "HSE06": -0.8, "DD-PBE0": -0.4, "HISS": -0.54, "HSE06, relaxed": -0.79}, {"member": "cell 6, site 135", "note": "Its own metals are In3.", "r²SCAN": -0.59, "HSE06": -0.5, "DD-PBE0": -0.08, "HISS": -0.19, "HSE06, relaxed": -0.44}, {"member": "cell 6, site 69", "note": "Its own metals are In3.", "r²SCAN": -0.9, "HSE06": -0.79, "DD-PBE0": -0.38, "HISS": -0.47, "HSE06, relaxed": -0.73}], "agreement": {"margin": 0.05, "all methods": {"on_each_member's_sign": {"agree": 11, "disagree": 1}, "on_each_pair's_order": {"agree": 49, "disagree": 1, "too_close_to_tell": 16}}, "HSE06 against r²SCAN": {"on_each_member's_sign": {"agree": 12, "disagree": 0}, "on_each_pair's_order": {"agree": 52, "disagree": 0, "too_close_to_tell": 14}, "mean_difference": 0.113, "mean_absolute_difference_as_percent_of_the_mean_size": 15.7, "mean_absolute_difference_in_changes_between_members_as_percent_of_their_mean_size": 22.7}, "DD-PBE0 against r²SCAN": {"on_each_member's_sign": {"agree": 11, "disagree": 1}, "on_each_pair's_order": {"agree": 51, "disagree": 0, "too_close_to_tell": 15}, "mean_difference": 0.528, "mean_absolute_difference_as_percent_of_the_mean_size": 73.2, "mean_absolute_difference_in_changes_between_members_as_percent_of_their_mean_size": 25.4}, "HISS against r²SCAN": {"on_each_member's_sign": {"agree": 11, "disagree": 1}, "on_each_pair's_order": {"agree": 50, "disagree": 1, "too_close_to_tell": 15}, "mean_difference": 0.423, "mean_absolute_difference_as_percent_of_the_mean_size": 58.7, "mean_absolute_difference_in_changes_between_members_as_percent_of_their_mean_size": 34.2}, "HSE06, relaxed against r²SCAN": {"on_each_member's_sign": {"agree": 12, "disagree": 0}, "on_each_pair's_order": {"agree": 52, "disagree": 1, "too_close_to_tell": 13}, "mean_difference": 0.158, "mean_absolute_difference_as_percent_of_the_mean_size": 21.9, "mean_absolute_difference_in_changes_between_members_as_percent_of_their_mean_size": 25.0}}}, {"quantity": "the formation energy at charge −1, in eV", "methods_and_checks": ["Plane-wave PAW DFT, in periodic amorphous cells of 52 to 72 metal atoms that a learned potential quenched and r²SCAN relaxed. r²SCAN found the structures, and the hybrids are single points there. DD-PBE0 has 1/ε∞ of exact exchange, and HISS is a double range-separated hybrid. \"HSE06, relaxed\" is no single point, but has each structure converged again in HSE06. At each charge DFT relaxed starting structures about the site, and for a full shell that stayed there a learned potential proposed more. The lowest form at the site was taken, which needn't be the lowest in the cell. Where hops were searched, it then settled, step by step, into any lower minimum that it reaches with its electrons kept, either over less than 0.2 eV or, if that minimum is no hop away, by a way no higher than its lowest hop. Values are for the settled form unless they say otherwise. H was searched throughout one sphere, of radius 3.5 Å about an O, so its forms lie at different places. At +1 it's a hydroxyl. At −1 it was searched as H⁻ on metal, and separately as a hydroxyl beside two electrons that metals trap within 4.2 Å of the H, and a level takes the lower of those in each method unless it says otherwise. That second search mostly began by drawing two metals together as the O between them made way, or by making room for a lone pair on any Sn, Sb or Ge. It had no learned potential, hops or settling, so how fast its form arises is unknown, and charge 0 wasn't started from it. A formation energy has the Fermi level at the conduction edge, counts O from ½O₂ and H from ½H₂ at rest, and has Kumagai and Oba's correction for a charge's images. A level (q/q′) is the Fermi level at which those charges tie. Levels are counted from the same method's conduction edge in the perfect cell, with its atoms at rest, so a negative one is in the gap and a positive one in the band. A site that has no such form, as one that traps nothing, has no value. A random sample of defects was repeated, across some tens of amorphous oxides of In or Sn with various other cations. From each method's conduction edge, 136 levels lay on average 0.53 eV higher in r²SCAN than in the RPA with G₀W₀'s edge, and 0.38 higher in HSE06 (20 and 14% of G₀W₀'s gap). DD-PBE0's and HISS's differed from the RPA's by 2 and 4% of it (root mean squares), though their gaps are 19 and 23% wider. None of those was a one-electron level, or that of a hydroxyl's own search. Shallow forms may ionise in a larger cell. Nothing that this method gives for defects in this film has been checked against measurements. Against six measured amorphous oxides with Sn or Mg, HSE06's gaps were on average 31% too narrow, and HISS's and DD-PBE0's 12 and 15% off (root mean squares). What follows is of the same method in oxides of In, Ga and Zn alone. We found no measured thermodynamic level or formation energy of this defect in an amorphous film, so those and their trends with composition are unchecked. r²SCAN and HSE06 make H a shallow donor in crystalline ZnO, In₂O₃ and β-Ga₂O₃, as H or muonium is observed to be, while DD-PBE0 and HISS put its (+1/−1) level 0.3 eV under β-Ga₂O₃'s conduction edge. In dense amorphous InGaZnO₄ each method makes the lowest H⁺ stabler than the lowest H⁻ up to the conduction edge, in all eight cells, and in HSE06 no neutral atom was stable at any of 58 sites, as measured carriers and muons imply. A hydroxyl beside two trapped electrons, which was searched after that check, is stabler than the cell's lowest H⁺ at the edge in one of them in DD-PBE0 and HISS, and in none in r²SCAN or HSE06. With no bar set, H⁻'s filled level there (at the 50 or so sites where it stood out from the valence band) was on average 27% shallower in HSE06 than a measured state that grows with H but may be OH's, and 3 to 6% deeper in HISS and DD-PBE0. Five of hydrogen's harmonic wavenumbers in crystalline ZnO and In₂O₃ were 5.3% from measured ones in r²SCAN (root mean square, with the stretches' anharmonicity taken out), which just misses our bar of 5%. HSE06's gap of amorphous InGaZnO₄ is 21% under measured ones, and DD-PBE0's and HISS's are 8 to 9% over."], "members": [{"member": "cell 1, site 114", "r²SCAN": 0.98, "HSE06": 0.84, "DD-PBE0": 0.42, "HISS": 0.51, "HSE06, relaxed": 0.82}, {"member": "cell 1, site 133", "note": "Its trapped form is shallow in r²SCAN.", "r²SCAN": 0.73, "HSE06": 0.82, "DD-PBE0": 0.57, "HISS": 0.68, "HSE06, relaxed": 0.66}, {"member": "cell 2, site 137", "note": "Its trapped form is shallow in r²SCAN.", "r²SCAN": 0.22, "HSE06": -0.14, "DD-PBE0": -0.59, "HISS": -0.57, "HSE06, relaxed": -0.16}, {"member": "cell 2, site 83", "r²SCAN": 0.47, "HSE06": 0.27, "DD-PBE0": -0.15, "HISS": -0.01, "HSE06, relaxed": 0.23}, {"member": "cell 3, site 121", "note": "Its trapped form is shallow in r²SCAN.", "r²SCAN": 0.73, "HSE06": 0.47, "DD-PBE0": 0.07, "HISS": 0.27, "HSE06, relaxed": 0.38}, {"member": "cell 3, site 60", "r²SCAN": 0.45, "HSE06": 0.21, "DD-PBE0": -0.22, "HISS": -0.09, "HSE06, relaxed": 0.19}, {"member": "cell 4, site 117", "note": "Its trapped form is shallow in r²SCAN.", "r²SCAN": 0.7, "HSE06": 0.56, "DD-PBE0": 0.17, "HISS": 0.43, "HSE06, relaxed": 0.52}, {"member": "cell 4, site 121", "r²SCAN": 0.23, "HSE06": -0.07, "DD-PBE0": -0.5, "HISS": -0.42, "HSE06, relaxed": -0.1}, {"member": "cell 5, site 133", "r²SCAN": 0.73, "HSE06": 0.59, "DD-PBE0": 0.19, "HISS": 0.43, "HSE06, relaxed": 0.53}, {"member": "cell 5, site 149", "note": "Its trapped form is shallow in r²SCAN.", "r²SCAN": 0.54, "HSE06": 0.33, "DD-PBE0": -0.04, "HISS": 0.2, "HSE06, relaxed": 0.19}, {"member": "cell 6, site 135", "r²SCAN": 1.0, "HSE06": 0.79, "DD-PBE0": 0.37, "HISS": 0.55, "HSE06, relaxed": 0.74}, {"member": "cell 6, site 69", "r²SCAN": 0.15, "HSE06": -0.07, "DD-PBE0": -0.5, "HISS": -0.38, "HSE06, relaxed": -0.11}], "agreement": {"margin": 0.05, "all methods": {"on_each_member's_sign": {"agree": 6, "disagree": 5, "too_close_to_tell": 1}, "on_each_pair's_order": {"agree": 51, "disagree": 3, "too_close_to_tell": 12}}, "HSE06 against r²SCAN": {"on_each_member's_sign": {"agree": 9, "disagree": 3}, "on_each_pair's_order": {"agree": 53, "disagree": 1, "too_close_to_tell": 12}, "mean_difference": -0.194, "mean_absolute_difference_as_percent_of_the_mean_size": 36.2, "mean_absolute_difference_in_changes_between_members_as_percent_of_their_mean_size": 35.4}, "DD-PBE0 against r²SCAN": {"on_each_member's_sign": {"agree": 6, "disagree": 5, "too_close_to_tell": 1}, "on_each_pair's_order": {"agree": 53, "disagree": 3, "too_close_to_tell": 10}, "mean_difference": -0.595, "mean_absolute_difference_as_percent_of_the_mean_size": 103.0, "mean_absolute_difference_in_changes_between_members_as_percent_of_their_mean_size": 48.0}, "HISS against r²SCAN": {"on_each_member's_sign": {"agree": 7, "disagree": 4, "too_close_to_tell": 1}, "on_each_pair's_order": {"agree": 53, "disagree": 3, "too_close_to_tell": 10}, "mean_difference": -0.444, "mean_absolute_difference_as_percent_of_the_mean_size": 76.9, "mean_absolute_difference_in_changes_between_members_as_percent_of_their_mean_size": 64.9}, "HSE06, relaxed against r²SCAN": {"on_each_member's_sign": {"agree": 9, "disagree": 3}, "on_each_pair's_order": {"agree": 53, "disagree": 0, "too_close_to_tell": 13}, "mean_difference": -0.253, "mean_absolute_difference_as_percent_of_the_mean_size": 43.9, "mean_absolute_difference_in_changes_between_members_as_percent_of_their_mean_size": 31.9}}}, {"quantity": "the level (+1/−1) from the conduction edge with H⁻ alone at −1, in eV", "methods_and_checks": ["Plane-wave PAW DFT, in periodic amorphous cells of 52 to 72 metal atoms that a learned potential quenched and r²SCAN relaxed. r²SCAN found the structures, and the hybrids are single points there. DD-PBE0 has 1/ε∞ of exact exchange, and HISS is a double range-separated hybrid. \"HSE06, relaxed\" is no single point, but has each structure converged again in HSE06. At each charge DFT relaxed starting structures about the site, and for a full shell that stayed there a learned potential proposed more. The lowest form at the site was taken, which needn't be the lowest in the cell. Where hops were searched, it then settled, step by step, into any lower minimum that it reaches with its electrons kept, either over less than 0.2 eV or, if that minimum is no hop away, by a way no higher than its lowest hop. Values are for the settled form unless they say otherwise. H was searched throughout one sphere, of radius 3.5 Å about an O, so its forms lie at different places. At +1 it's a hydroxyl. At −1 it was searched as H⁻ on metal, and separately as a hydroxyl beside two electrons that metals trap within 4.2 Å of the H, and a level takes the lower of those in each method unless it says otherwise. That second search mostly began by drawing two metals together as the O between them made way, or by making room for a lone pair on any Sn, Sb or Ge. It had no learned potential, hops or settling, so how fast its form arises is unknown, and charge 0 wasn't started from it. A formation energy has the Fermi level at the conduction edge, counts O from ½O₂ and H from ½H₂ at rest, and has Kumagai and Oba's correction for a charge's images. A level (q/q′) is the Fermi level at which those charges tie. Levels are counted from the same method's conduction edge in the perfect cell, with its atoms at rest, so a negative one is in the gap and a positive one in the band. A site that has no such form, as one that traps nothing, has no value. A random sample of defects was repeated, across some tens of amorphous oxides of In or Sn with various other cations. From each method's conduction edge, 136 levels lay on average 0.53 eV higher in r²SCAN than in the RPA with G₀W₀'s edge, and 0.38 higher in HSE06 (20 and 14% of G₀W₀'s gap). DD-PBE0's and HISS's differed from the RPA's by 2 and 4% of it (root mean squares), though their gaps are 19 and 23% wider. None of those was a one-electron level, or that of a hydroxyl's own search. Shallow forms may ionise in a larger cell. Nothing that this method gives for defects in this film has been checked against measurements. Against six measured amorphous oxides with Sn or Mg, HSE06's gaps were on average 31% too narrow, and HISS's and DD-PBE0's 12 and 15% off (root mean squares). What follows is of the same method in oxides of In, Ga and Zn alone. We found no measured thermodynamic level or formation energy of this defect in an amorphous film, so those and their trends with composition are unchecked. r²SCAN and HSE06 make H a shallow donor in crystalline ZnO, In₂O₃ and β-Ga₂O₃, as H or muonium is observed to be, while DD-PBE0 and HISS put its (+1/−1) level 0.3 eV under β-Ga₂O₃'s conduction edge. In dense amorphous InGaZnO₄ each method makes the lowest H⁺ stabler than the lowest H⁻ up to the conduction edge, in all eight cells, and in HSE06 no neutral atom was stable at any of 58 sites, as measured carriers and muons imply. A hydroxyl beside two trapped electrons, which was searched after that check, is stabler than the cell's lowest H⁺ at the edge in one of them in DD-PBE0 and HISS, and in none in r²SCAN or HSE06. With no bar set, H⁻'s filled level there (at the 50 or so sites where it stood out from the valence band) was on average 27% shallower in HSE06 than a measured state that grows with H but may be OH's, and 3 to 6% deeper in HISS and DD-PBE0. Five of hydrogen's harmonic wavenumbers in crystalline ZnO and In₂O₃ were 5.3% from measured ones in r²SCAN (root mean square, with the stretches' anharmonicity taken out), which just misses our bar of 5%. HSE06's gap of amorphous InGaZnO₄ is 21% under measured ones, and DD-PBE0's and HISS's are 8 to 9% over."], "members": [{"member": "cell 1, site 114", "r²SCAN": 0.86, "HSE06": 0.72, "DD-PBE0": 0.29, "HISS": 0.39, "HSE06, relaxed": 0.69}, {"member": "cell 1, site 133", "r²SCAN": 1.04, "HSE06": 0.9, "DD-PBE0": 0.46, "HISS": 0.54, "HSE06, relaxed": 0.86}, {"member": "cell 2, site 137", "r²SCAN": 0.77, "HSE06": 0.64, "DD-PBE0": 0.21, "HISS": 0.29, "HSE06, relaxed": 0.61}, {"member": "cell 2, site 83", "r²SCAN": 0.6, "HSE06": 0.42, "DD-PBE0": -0.03, "HISS": -0.01, "HSE06, relaxed": 0.4}, {"member": "cell 3, site 121", "r²SCAN": 0.78, "HSE06": 0.66, "DD-PBE0": 0.23, "HISS": 0.32, "HSE06, relaxed": 0.62}, {"member": "cell 3, site 60", "r²SCAN": 1.09, "HSE06": 0.96, "DD-PBE0": 0.54, "HISS": 0.67, "HSE06, relaxed": 0.91}, {"member": "cell 4, site 117", "r²SCAN": 1.17, "HSE06": 1.02, "DD-PBE0": 0.59, "HISS": 0.66, "HSE06, relaxed": 0.95}, {"member": "cell 4, site 121", "r²SCAN": 0.92, "HSE06": 0.82, "DD-PBE0": 0.38, "HISS": 0.43, "HSE06, relaxed": 0.77}, {"member": "cell 5, site 133", "r²SCAN": 0.77, "HSE06": 0.68, "DD-PBE0": 0.24, "HISS": 0.33, "HSE06, relaxed": 0.63}, {"member": "cell 5, site 149", "r²SCAN": 1.02, "HSE06": 0.88, "DD-PBE0": 0.45, "HISS": 0.55, "HSE06, relaxed": 0.85}, {"member": "cell 6, site 135", "r²SCAN": 0.99, "HSE06": 0.87, "DD-PBE0": 0.44, "HISS": 0.51, "HSE06, relaxed": 0.82}, {"member": "cell 6, site 69", "r²SCAN": 1.04, "HSE06": 0.92, "DD-PBE0": 0.49, "HISS": 0.56, "HSE06, relaxed": 0.88}], "agreement": {"margin": 0.05, "all methods": {"on_each_member's_sign": {"agree": 11, "disagree": 0, "too_close_to_tell": 1}, "on_each_pair's_order": {"agree": 51, "disagree": 0, "too_close_to_tell": 15}}, "HSE06 against r²SCAN": {"on_each_member's_sign": {"agree": 12, "disagree": 0}, "on_each_pair's_order": {"agree": 53, "disagree": 0, "too_close_to_tell": 13}, "mean_difference": -0.13, "mean_absolute_difference_as_percent_of_the_mean_size": 14.1, "mean_absolute_difference_in_changes_between_members_as_percent_of_their_mean_size": 13.5}, "DD-PBE0 against r²SCAN": {"on_each_member's_sign": {"agree": 11, "disagree": 0, "too_close_to_tell": 1}, "on_each_pair's_order": {"agree": 53, "disagree": 0, "too_close_to_tell": 13}, "mean_difference": -0.563, "mean_absolute_difference_as_percent_of_the_mean_size": 61.2, "mean_absolute_difference_in_changes_between_members_as_percent_of_their_mean_size": 14.3}, "HISS against r²SCAN": {"on_each_member's_sign": {"agree": 11, "disagree": 0, "too_close_to_tell": 1}, "on_each_pair's_order": {"agree": 53, "disagree": 0, "too_close_to_tell": 13}, "mean_difference": -0.484, "mean_absolute_difference_as_percent_of_the_mean_size": 52.6, "mean_absolute_difference_in_changes_between_members_as_percent_of_their_mean_size": 24.3}, "HSE06, relaxed against r²SCAN": {"on_each_member's_sign": {"agree": 12, "disagree": 0}, "on_each_pair's_order": {"agree": 53, "disagree": 0, "too_close_to_tell": 13}, "mean_difference": -0.172, "mean_absolute_difference_as_percent_of_the_mean_size": 18.6, "mean_absolute_difference_in_changes_between_members_as_percent_of_their_mean_size": 12.4}}}, {"quantity": "the formation energy at charge −1 with H⁻ alone, in eV", "methods_and_checks": ["Plane-wave PAW DFT, in periodic amorphous cells of 52 to 72 metal atoms that a learned potential quenched and r²SCAN relaxed. r²SCAN found the structures, and the hybrids are single points there. DD-PBE0 has 1/ε∞ of exact exchange, and HISS is a double range-separated hybrid. \"HSE06, relaxed\" is no single point, but has each structure converged again in HSE06. At each charge DFT relaxed starting structures about the site, and for a full shell that stayed there a learned potential proposed more. The lowest form at the site was taken, which needn't be the lowest in the cell. Where hops were searched, it then settled, step by step, into any lower minimum that it reaches with its electrons kept, either over less than 0.2 eV or, if that minimum is no hop away, by a way no higher than its lowest hop. Values are for the settled form unless they say otherwise. H was searched throughout one sphere, of radius 3.5 Å about an O, so its forms lie at different places. At +1 it's a hydroxyl. At −1 it was searched as H⁻ on metal, and separately as a hydroxyl beside two electrons that metals trap within 4.2 Å of the H, and a level takes the lower of those in each method unless it says otherwise. That second search mostly began by drawing two metals together as the O between them made way, or by making room for a lone pair on any Sn, Sb or Ge. It had no learned potential, hops or settling, so how fast its form arises is unknown, and charge 0 wasn't started from it. A formation energy has the Fermi level at the conduction edge, counts O from ½O₂ and H from ½H₂ at rest, and has Kumagai and Oba's correction for a charge's images. A level (q/q′) is the Fermi level at which those charges tie. Levels are counted from the same method's conduction edge in the perfect cell, with its atoms at rest, so a negative one is in the gap and a positive one in the band. A site that has no such form, as one that traps nothing, has no value. A random sample of defects was repeated, across some tens of amorphous oxides of In or Sn with various other cations. From each method's conduction edge, 136 levels lay on average 0.53 eV higher in r²SCAN than in the RPA with G₀W₀'s edge, and 0.38 higher in HSE06 (20 and 14% of G₀W₀'s gap). DD-PBE0's and HISS's differed from the RPA's by 2 and 4% of it (root mean squares), though their gaps are 19 and 23% wider. None of those was a one-electron level, or that of a hydroxyl's own search. Shallow forms may ionise in a larger cell. Nothing that this method gives for defects in this film has been checked against measurements. Against six measured amorphous oxides with Sn or Mg, HSE06's gaps were on average 31% too narrow, and HISS's and DD-PBE0's 12 and 15% off (root mean squares). What follows is of the same method in oxides of In, Ga and Zn alone. We found no measured thermodynamic level or formation energy of this defect in an amorphous film, so those and their trends with composition are unchecked. r²SCAN and HSE06 make H a shallow donor in crystalline ZnO, In₂O₃ and β-Ga₂O₃, as H or muonium is observed to be, while DD-PBE0 and HISS put its (+1/−1) level 0.3 eV under β-Ga₂O₃'s conduction edge. In dense amorphous InGaZnO₄ each method makes the lowest H⁺ stabler than the lowest H⁻ up to the conduction edge, in all eight cells, and in HSE06 no neutral atom was stable at any of 58 sites, as measured carriers and muons imply. A hydroxyl beside two trapped electrons, which was searched after that check, is stabler than the cell's lowest H⁺ at the edge in one of them in DD-PBE0 and HISS, and in none in r²SCAN or HSE06. With no bar set, H⁻'s filled level there (at the 50 or so sites where it stood out from the valence band) was on average 27% shallower in HSE06 than a measured state that grows with H but may be OH's, and 3 to 6% deeper in HISS and DD-PBE0. Five of hydrogen's harmonic wavenumbers in crystalline ZnO and In₂O₃ were 5.3% from measured ones in r²SCAN (root mean square, with the stretches' anharmonicity taken out), which just misses our bar of 5%. HSE06's gap of amorphous InGaZnO₄ is 21% under measured ones, and DD-PBE0's and HISS's are 8 to 9% over."], "members": [{"member": "cell 1, site 114", "note": "Its own metals are In2.", "r²SCAN": 0.98, "HSE06": 0.87, "DD-PBE0": 0.42, "HISS": 0.51, "HSE06, relaxed": 0.83}, {"member": "cell 1, site 133", "note": "Its own metals are In.", "r²SCAN": 1.25, "HSE06": 1.08, "DD-PBE0": 0.63, "HISS": 0.68, "HSE06, relaxed": 1.05}, {"member": "cell 2, site 137", "note": "Its own metals are In2.", "r²SCAN": 0.9, "HSE06": 0.76, "DD-PBE0": 0.31, "HISS": 0.36, "HSE06, relaxed": 0.73}, {"member": "cell 2, site 83", "note": "Its own metals are In2.", "r²SCAN": 0.84, "HSE06": 0.62, "DD-PBE0": 0.14, "HISS": 0.08, "HSE06, relaxed": 0.58}, {"member": "cell 3, site 121", "note": "Its own metals are In2.", "r²SCAN": 0.83, "HSE06": 0.69, "DD-PBE0": 0.24, "HISS": 0.29, "HSE06, relaxed": 0.65}, {"member": "cell 3, site 60", "note": "Its own metals are In2Al.", "r²SCAN": 1.5, "HSE06": 1.41, "DD-PBE0": 0.99, "HISS": 1.17, "HSE06, relaxed": 1.34}, {"member": "cell 4, site 117", "note": "Its own metals are In2.", "r²SCAN": 1.38, "HSE06": 1.23, "DD-PBE0": 0.79, "HISS": 0.85, "HSE06, relaxed": 1.17}, {"member": "cell 4, site 121", "note": "Its own metals are In2.", "r²SCAN": 1.04, "HSE06": 0.9, "DD-PBE0": 0.45, "HISS": 0.49, "HSE06, relaxed": 0.88}, {"member": "cell 5, site 133", "note": "Its own metals are In3.", "r²SCAN": 1.01, "HSE06": 0.87, "DD-PBE0": 0.41, "HISS": 0.44, "HSE06, relaxed": 0.83}, {"member": "cell 5, site 149", "note": "Its own metals are In2.", "r²SCAN": 1.15, "HSE06": 0.95, "DD-PBE0": 0.5, "HISS": 0.56, "HSE06, relaxed": 0.91}, {"member": "cell 6, site 135", "note": "Its own metals are In.", "r²SCAN": 1.4, "HSE06": 1.25, "DD-PBE0": 0.79, "HISS": 0.83, "HSE06, relaxed": 1.21}, {"member": "cell 6, site 69", "note": "Its own metals are In2.", "r²SCAN": 1.19, "HSE06": 1.05, "DD-PBE0": 0.6, "HISS": 0.65, "HSE06, relaxed": 1.02}], "agreement": {"margin": 0.05, "all methods": {"on_each_member's_sign": {"agree": 12, "disagree": 0}, "on_each_pair's_order": {"agree": 57, "disagree": 0, "too_close_to_tell": 9}}, "HSE06 against r²SCAN": {"on_each_member's_sign": {"agree": 12, "disagree": 0}, "on_each_pair's_order": {"agree": 58, "disagree": 0, "too_close_to_tell": 8}, "mean_difference": -0.149, "mean_absolute_difference_as_percent_of_the_mean_size": 13.3, "mean_absolute_difference_in_changes_between_members_as_percent_of_their_mean_size": 14.2}, "DD-PBE0 against r²SCAN": {"on_each_member's_sign": {"agree": 12, "disagree": 0}, "on_each_pair's_order": {"agree": 58, "disagree": 0, "too_close_to_tell": 8}, "mean_difference": -0.6, "mean_absolute_difference_as_percent_of_the_mean_size": 53.5, "mean_absolute_difference_in_changes_between_members_as_percent_of_their_mean_size": 18.2}, "HISS against r²SCAN": {"on_each_member's_sign": {"agree": 12, "disagree": 0}, "on_each_pair's_order": {"agree": 58, "disagree": 0, "too_close_to_tell": 8}, "mean_difference": -0.547, "mean_absolute_difference_as_percent_of_the_mean_size": 48.7, "mean_absolute_difference_in_changes_between_members_as_percent_of_their_mean_size": 35.7}, "HSE06, relaxed against r²SCAN": {"on_each_member's_sign": {"agree": 12, "disagree": 0}, "on_each_pair's_order": {"agree": 58, "disagree": 0, "too_close_to_tell": 8}, "mean_difference": -0.189, "mean_absolute_difference_as_percent_of_the_mean_size": 16.9, "mean_absolute_difference_in_changes_between_members_as_percent_of_their_mean_size": 14.0}}}, {"quantity": "the energy at charge −1 of the hydroxyl beside trapped electrons, over H⁻'s, in eV", "methods_and_checks": ["Plane-wave PAW DFT, in periodic amorphous cells of 52 to 72 metal atoms that a learned potential quenched and r²SCAN relaxed. r²SCAN found the structures, and the hybrids are single points there. DD-PBE0 has 1/ε∞ of exact exchange, and HISS is a double range-separated hybrid. \"HSE06, relaxed\" is no single point, but has each structure converged again in HSE06. At each charge DFT relaxed starting structures about the site, and for a full shell that stayed there a learned potential proposed more. The lowest form at the site was taken, which needn't be the lowest in the cell. Where hops were searched, it then settled, step by step, into any lower minimum that it reaches with its electrons kept, either over less than 0.2 eV or, if that minimum is no hop away, by a way no higher than its lowest hop. Values are for the settled form unless they say otherwise. H was searched throughout one sphere, of radius 3.5 Å about an O, so its forms lie at different places. At +1 it's a hydroxyl. At −1 it was searched as H⁻ on metal, and separately as a hydroxyl beside two electrons that metals trap within 4.2 Å of the H, and a level takes the lower of those in each method unless it says otherwise. That second search mostly began by drawing two metals together as the O between them made way, or by making room for a lone pair on any Sn, Sb or Ge. It had no learned potential, hops or settling, so how fast its form arises is unknown, and charge 0 wasn't started from it. A formation energy has the Fermi level at the conduction edge, counts O from ½O₂ and H from ½H₂ at rest, and has Kumagai and Oba's correction for a charge's images. A level (q/q′) is the Fermi level at which those charges tie. Levels are counted from the same method's conduction edge in the perfect cell, with its atoms at rest, so a negative one is in the gap and a positive one in the band. A site that has no such form, as one that traps nothing, has no value. A random sample of defects was repeated, across some tens of amorphous oxides of In or Sn with various other cations. From each method's conduction edge, 136 levels lay on average 0.53 eV higher in r²SCAN than in the RPA with G₀W₀'s edge, and 0.38 higher in HSE06 (20 and 14% of G₀W₀'s gap). DD-PBE0's and HISS's differed from the RPA's by 2 and 4% of it (root mean squares), though their gaps are 19 and 23% wider. None of those was a one-electron level, or that of a hydroxyl's own search. Shallow forms may ionise in a larger cell. Nothing that this method gives for defects in this film has been checked against measurements. Against six measured amorphous oxides with Sn or Mg, HSE06's gaps were on average 31% too narrow, and HISS's and DD-PBE0's 12 and 15% off (root mean squares). What follows is of the same method in oxides of In, Ga and Zn alone. We found no measured thermodynamic level or formation energy of this defect in an amorphous film, so those and their trends with composition are unchecked. r²SCAN and HSE06 make H a shallow donor in crystalline ZnO, In₂O₃ and β-Ga₂O₃, as H or muonium is observed to be, while DD-PBE0 and HISS put its (+1/−1) level 0.3 eV under β-Ga₂O₃'s conduction edge. In dense amorphous InGaZnO₄ each method makes the lowest H⁺ stabler than the lowest H⁻ up to the conduction edge, in all eight cells, and in HSE06 no neutral atom was stable at any of 58 sites, as measured carriers and muons imply. A hydroxyl beside two trapped electrons, which was searched after that check, is stabler than the cell's lowest H⁺ at the edge in one of them in DD-PBE0 and HISS, and in none in r²SCAN or HSE06. With no bar set, H⁻'s filled level there (at the 50 or so sites where it stood out from the valence band) was on average 27% shallower in HSE06 than a measured state that grows with H but may be OH's, and 3 to 6% deeper in HISS and DD-PBE0. Five of hydrogen's harmonic wavenumbers in crystalline ZnO and In₂O₃ were 5.3% from measured ones in r²SCAN (root mean square, with the stretches' anharmonicity taken out), which just misses our bar of 5%. HSE06's gap of amorphous InGaZnO₄ is 21% under measured ones, and DD-PBE0's and HISS's are 8 to 9% over."], "members": [{"member": "cell 1, site 114", "r²SCAN": 0.01, "HSE06": -0.02, "DD-PBE0": 0.04, "HISS": 0.26, "HSE06, relaxed": -0.02}, {"member": "cell 1, site 133", "note": "Its trapped form is shallow in r²SCAN.", "r²SCAN": -0.52, "HSE06": -0.27, "DD-PBE0": -0.06, "HISS": 0.44, "HSE06, relaxed": -0.39}, {"member": "cell 2, site 137", "note": "Its trapped form is shallow in r²SCAN.", "r²SCAN": -0.69, "HSE06": -0.9, "DD-PBE0": -0.89, "HISS": -0.93, "HSE06, relaxed": -0.89}, {"member": "cell 2, site 83", "r²SCAN": -0.37, "HSE06": -0.35, "DD-PBE0": -0.29, "HISS": -0.1, "HSE06, relaxed": -0.35}, {"member": "cell 3, site 121", "note": "Its trapped form is shallow in r²SCAN.", "r²SCAN": -0.1, "HSE06": -0.22, "DD-PBE0": -0.17, "HISS": -0.02, "HSE06, relaxed": -0.27}, {"member": "cell 3, site 60", "r²SCAN": -1.04, "HSE06": -1.19, "DD-PBE0": -1.21, "HISS": -1.25, "HSE06, relaxed": -1.15}, {"member": "cell 4, site 117", "note": "Its trapped form is shallow in r²SCAN.", "r²SCAN": -0.68, "HSE06": -0.67, "DD-PBE0": -0.62, "HISS": -0.43, "HSE06, relaxed": -0.65}, {"member": "cell 4, site 121", "r²SCAN": -0.8, "HSE06": -0.97, "DD-PBE0": -0.96, "HISS": -0.9, "HSE06, relaxed": -0.98}, {"member": "cell 5, site 133", "r²SCAN": -0.29, "HSE06": -0.28, "DD-PBE0": -0.22, "HISS": -0.01, "HSE06, relaxed": -0.3}, {"member": "cell 5, site 149", "note": "Its trapped form is shallow in r²SCAN.", "r²SCAN": -0.61, "HSE06": -0.62, "DD-PBE0": -0.54, "HISS": -0.36, "HSE06, relaxed": -0.72}, {"member": "cell 6, site 135", "r²SCAN": -0.4, "HSE06": -0.46, "DD-PBE0": -0.42, "HISS": -0.28, "HSE06, relaxed": -0.47}, {"member": "cell 6, site 69", "r²SCAN": -1.04, "HSE06": -1.11, "DD-PBE0": -1.09, "HISS": -1.03, "HSE06, relaxed": -1.13}], "agreement": {"margin": 0.05, "all methods": {"on_each_member's_sign": {"agree": 8, "disagree": 1, "too_close_to_tell": 3}, "on_each_pair's_order": {"agree": 54, "disagree": 6, "too_close_to_tell": 6}}, "HSE06 against r²SCAN": {"on_each_member's_sign": {"agree": 11, "disagree": 0, "too_close_to_tell": 1}, "on_each_pair's_order": {"agree": 58, "disagree": 2, "too_close_to_tell": 6}, "mean_difference": -0.0442, "mean_absolute_difference_as_percent_of_the_mean_size": 16.9, "mean_absolute_difference_in_changes_between_members_as_percent_of_their_mean_size": 33.5}, "DD-PBE0 against r²SCAN": {"on_each_member's_sign": {"agree": 11, "disagree": 0, "too_close_to_tell": 1}, "on_each_pair's_order": {"agree": 58, "disagree": 4, "too_close_to_tell": 4}, "mean_difference": 0.00833, "mean_absolute_difference_as_percent_of_the_mean_size": 22.0, "mean_absolute_difference_in_changes_between_members_as_percent_of_their_mean_size": 46.7}, "HISS against r²SCAN": {"on_each_member's_sign": {"agree": 8, "disagree": 1, "too_close_to_tell": 3}, "on_each_pair's_order": {"agree": 56, "disagree": 5, "too_close_to_tell": 5}, "mean_difference": 0.16, "mean_absolute_difference_as_percent_of_the_mean_size": 46.1, "mean_absolute_difference_in_changes_between_members_as_percent_of_their_mean_size": 84.4}, "HSE06, relaxed against r²SCAN": {"on_each_member's_sign": {"agree": 11, "disagree": 0, "too_close_to_tell": 1}, "on_each_pair's_order": {"agree": 58, "disagree": 2, "too_close_to_tell": 6}, "mean_difference": -0.0658, "mean_absolute_difference_as_percent_of_the_mean_size": 17.6, "mean_absolute_difference_in_changes_between_members_as_percent_of_their_mean_size": 29.1}}}, {"quantity": "the barrier of the lowest hop found at charge +1 (the proton moves to another O), in eV", "methods_and_checks": ["Plane-wave PAW DFT, in periodic amorphous cells of 52 to 72 metal atoms that a learned potential quenched and r²SCAN relaxed. r²SCAN found the structures, and the hybrids are single points there. DD-PBE0 has 1/ε∞ of exact exchange, and HISS is a double range-separated hybrid. \"HSE06, relaxed\" is no single point, but has each structure converged again in HSE06. At each charge DFT relaxed starting structures about the site, and for a full shell that stayed there a learned potential proposed more. The lowest form at the site was taken, which needn't be the lowest in the cell. Where hops were searched, it then settled, step by step, into any lower minimum that it reaches with its electrons kept, either over less than 0.2 eV or, if that minimum is no hop away, by a way no higher than its lowest hop. Values are for the settled form unless they say otherwise. H was searched throughout one sphere, of radius 3.5 Å about an O, so its forms lie at different places. At +1 it's a hydroxyl. At −1 it was searched as H⁻ on metal, and separately as a hydroxyl beside two electrons that metals trap within 4.2 Å of the H, and a level takes the lower of those in each method unless it says otherwise. That second search mostly began by drawing two metals together as the O between them made way, or by making room for a lone pair on any Sn, Sb or Ge. It had no learned potential, hops or settling, so how fast its form arises is unknown, and charge 0 wasn't started from it. A hop moves an O or H by over 1.5 Å to another site, or changes what an H is bonded to. It keeps any trapped electrons at every minimum and saddle on its way, and in r²SCAN has a barrier back of at least 0.15 eV. Its barrier is r²SCAN's highest saddle over the start, with no zero-point energy or correction for images. Where it has several, those within 0.1 eV of that one were tested too, and some lower ones, as where its prefactor is large. Its rate adds the waiting time over any of them that lengthens the wait by a quarter or more in some method. An untested one may still be the slowest. A rate is along that one way, and counts no time in any minimum but the start. A hop's end may fall further. A single hop may be undone, so these aren't the activation energies of diffusion. A hop is a site's lowest of its sort in r²SCAN, even where the defect would sooner ionise. A site has no value where none of that sort was converged, and may have none where its search suggests a lower one, so those that have one needn't be typical. Nor has it one in a method in which the hop is shallow, with a filled level at its start or a counted saddle over the conduction edge or within 0.3 eV of it. A random sample of defects was repeated, across some tens of amorphous oxides of In or Sn with various other cations. Against the RPA at the same structures, 227 barriers differed by 14% of their mean in r²SCAN, 8% in HSE06, 7% in DD-PBE0 and 18% in HISS (root mean squares). On average r²SCAN's were 7% lower, and HISS's 7% higher. The following tests are of the same methods in amorphous In–Ga–Zn oxides, and not in this film. Converged again in cells eight times as large, in r²SCAN at the lower cutoff, 61 barriers moved by 0.10 eV (root mean square; 12% of their mean), and most where the defect rearranges the film widely. Nine more had saddles whose filled level lay over r²SCAN's conduction edge or within 0.3 eV of it, and at least four of those ionised. Even with their electrons kept at the defect, the nine fell by 25% on average (17% in HSE06 at those structures), and two by over 75%. Nothing that this method gives for defects in this film has been checked against measurements. Against six measured amorphous oxides with Sn or Mg, HSE06's gaps were on average 31% too narrow, and HISS's and DD-PBE0's 12 and 15% off (root mean squares). What follows is of the same method in oxides of In, Ga and Zn alone. We found no measurement of single hops in a film, or of H⁻'s, so only H⁺'s long-range diffusion was tested. For H⁺ in crystalline In₂O₃, HSE06's diffusivity at 450 °C was 6 times the measured one, within our bar of 30 times, but its activation energy was 44% (0.21 eV) too high, which misses our bar of 25%. In amorphous InGaZnO₄, HSE06's diffusivity (a geometric mean of eight cells) was off from four measured ones by a factor of 12 (from the logarithms' root mean square), within the bar of 30, being about 12 times too low at 100 °C and 19 times too high at 400. Its activation energy was 54% (0.44 eV) over the slope through those four, which misses the bar of 25%, and the other methods' were 46 to 68% over. The search was widened after the first comparison, in which HSE06 had a factor of 14 and 61%. The four are from one study, by way of a later paper's figure, of films rich in H whose ratio we took to be 1:1:1, and don't lie on one line: deuterium's slope up to 200 °C is 0.89 eV, and H's from 300 °C is 1.29. In crystalline ZnO, where we set no bar as measured slopes disagree, HSE06's diffusivity at 300 °C was about 85 times two measured ones, which traps may lower. Models of films' anneals and transistors' drift that were built on like calculations have missed their tests against measurements."], "members": [{"member": "cell 1, site 114", "note": "Its own metals are In3.", "r²SCAN": 1.09, "HSE06": 1.07, "DD-PBE0": 1.09, "HISS": 1.16, "HSE06, relaxed": 1.08}, {"member": "cell 1, site 133", "note": "Its own metals are In2Al.", "r²SCAN": 0.55, "HSE06": 0.61, "DD-PBE0": 0.63, "HISS": 0.7, "HSE06, relaxed": 0.61}, {"member": "cell 2, site 137", "note": "Its own metals are In2Al.", "r²SCAN": 0.6, "HSE06": 0.59, "DD-PBE0": 0.61, "HISS": 0.67, "HSE06, relaxed": 0.59}, {"member": "cell 2, site 83", "note": "Its own metals are In3.", "r²SCAN": 0.82, "HSE06": 0.83, "DD-PBE0": 0.85, "HISS": 0.91, "HSE06, relaxed": 0.84}, {"member": "cell 3, site 121", "note": "Its own metals are In3.", "r²SCAN": 0.72, "HSE06": 0.75, "DD-PBE0": 0.77, "HISS": 0.86, "HSE06, relaxed": 0.74}, {"member": "cell 3, site 60", "note": "Its own metals are In3.", "r²SCAN": 0.84, "HSE06": 0.73, "DD-PBE0": 0.71, "HISS": 0.64, "HSE06, relaxed": 0.73}, {"member": "cell 4, site 117", "note": "Its own metals are In3.", "r²SCAN": 0.42, "HSE06": 0.41, "DD-PBE0": 0.41, "HISS": 0.42, "HSE06, relaxed": 0.38}, {"member": "cell 4, site 121", "note": "Its own metals are InAl.", "r²SCAN": 0.37, "HSE06": 0.4, "DD-PBE0": 0.4, "HISS": 0.43, "HSE06, relaxed": 0.4}, {"member": "cell 5, site 133", "note": "Its own metals are In3.", "r²SCAN": 0.46, "HSE06": 0.46, "DD-PBE0": 0.45, "HISS": 0.43, "HSE06, relaxed": 0.45}, {"member": "cell 5, site 149", "note": "Its own metals are In3.", "r²SCAN": 0.87, "HSE06": 0.86, "DD-PBE0": 0.87, "HISS": 0.9, "HSE06, relaxed": 0.87}, {"member": "cell 6, site 135", "note": "Its own metals are In3.", "r²SCAN": 0.84, "HSE06": 0.75, "DD-PBE0": 0.74, "HISS": 0.7, "HSE06, relaxed": 0.72}, {"member": "cell 6, site 69", "note": "Its own metals are In3.", "r²SCAN": 0.79, "HSE06": 0.78, "DD-PBE0": 0.79, "HISS": 0.84, "HSE06, relaxed": 0.77}], "agreement": {"margin": 0.05, "all methods": {"on_each_member's_sign": {"agree": 12, "disagree": 0}, "on_each_pair's_order": {"agree": 44, "disagree": 3, "too_close_to_tell": 19}}, "HSE06 against r²SCAN": {"on_each_member's_sign": {"agree": 12, "disagree": 0}, "on_each_pair's_order": {"agree": 51, "disagree": 0, "too_close_to_tell": 15}, "mean_difference": -0.0108, "mean_absolute_difference_as_percent_of_the_mean_size": 4.7, "mean_absolute_difference_in_changes_between_members_as_percent_of_their_mean_size": 20.4}, "DD-PBE0 against r²SCAN": {"on_each_member's_sign": {"agree": 12, "disagree": 0}, "on_each_pair's_order": {"agree": 50, "disagree": 1, "too_close_to_tell": 15}, "mean_difference": -0.00417, "mean_absolute_difference_as_percent_of_the_mean_size": 5.4, "mean_absolute_difference_in_changes_between_members_as_percent_of_their_mean_size": 24.8}, "HISS against r²SCAN": {"on_each_member's_sign": {"agree": 12, "disagree": 0}, "on_each_pair's_order": {"agree": 44, "disagree": 3, "too_close_to_tell": 19}, "mean_difference": 0.0242, "mean_absolute_difference_as_percent_of_the_mean_size": 12.3, "mean_absolute_difference_in_changes_between_members_as_percent_of_their_mean_size": 45.7}, "HSE06, relaxed against r²SCAN": {"on_each_member's_sign": {"agree": 12, "disagree": 0}, "on_each_pair's_order": {"agree": 50, "disagree": 0, "too_close_to_tell": 16}, "mean_difference": -0.0158, "mean_absolute_difference_as_percent_of_the_mean_size": 5.4, "mean_absolute_difference_in_changes_between_members_as_percent_of_their_mean_size": 23.1}}}, {"quantity": "the barrier of the lowest hop found at charge −1 (H moves among the metals), in eV", "methods_and_checks": ["Plane-wave PAW DFT, in periodic amorphous cells of 52 to 72 metal atoms that a learned potential quenched and r²SCAN relaxed. r²SCAN found the structures, and the hybrids are single points there. DD-PBE0 has 1/ε∞ of exact exchange, and HISS is a double range-separated hybrid. \"HSE06, relaxed\" is no single point, but has each structure converged again in HSE06. At each charge DFT relaxed starting structures about the site, and for a full shell that stayed there a learned potential proposed more. The lowest form at the site was taken, which needn't be the lowest in the cell. Where hops were searched, it then settled, step by step, into any lower minimum that it reaches with its electrons kept, either over less than 0.2 eV or, if that minimum is no hop away, by a way no higher than its lowest hop. Values are for the settled form unless they say otherwise. H was searched throughout one sphere, of radius 3.5 Å about an O, so its forms lie at different places. At +1 it's a hydroxyl. At −1 it was searched as H⁻ on metal, and separately as a hydroxyl beside two electrons that metals trap within 4.2 Å of the H, and a level takes the lower of those in each method unless it says otherwise. That second search mostly began by drawing two metals together as the O between them made way, or by making room for a lone pair on any Sn, Sb or Ge. It had no learned potential, hops or settling, so how fast its form arises is unknown, and charge 0 wasn't started from it. A hop moves an O or H by over 1.5 Å to another site, or changes what an H is bonded to. It keeps any trapped electrons at every minimum and saddle on its way, and in r²SCAN has a barrier back of at least 0.15 eV. Its barrier is r²SCAN's highest saddle over the start, with no zero-point energy or correction for images. Where it has several, those within 0.1 eV of that one were tested too, and some lower ones, as where its prefactor is large. Its rate adds the waiting time over any of them that lengthens the wait by a quarter or more in some method. An untested one may still be the slowest. A rate is along that one way, and counts no time in any minimum but the start. A hop's end may fall further. A single hop may be undone, so these aren't the activation energies of diffusion. A hop is a site's lowest of its sort in r²SCAN, even where the defect would sooner ionise. A site has no value where none of that sort was converged, and may have none where its search suggests a lower one, so those that have one needn't be typical. Nor has it one in a method in which the hop is shallow, with a filled level at its start or a counted saddle over the conduction edge or within 0.3 eV of it. A random sample of defects was repeated, across some tens of amorphous oxides of In or Sn with various other cations. Against the RPA at the same structures, 227 barriers differed by 14% of their mean in r²SCAN, 8% in HSE06, 7% in DD-PBE0 and 18% in HISS (root mean squares). On average r²SCAN's were 7% lower, and HISS's 7% higher. The following tests are of the same methods in amorphous In–Ga–Zn oxides, and not in this film. Converged again in cells eight times as large, in r²SCAN at the lower cutoff, 61 barriers moved by 0.10 eV (root mean square; 12% of their mean), and most where the defect rearranges the film widely. Nine more had saddles whose filled level lay over r²SCAN's conduction edge or within 0.3 eV of it, and at least four of those ionised. Even with their electrons kept at the defect, the nine fell by 25% on average (17% in HSE06 at those structures), and two by over 75%. Nothing that this method gives for defects in this film has been checked against measurements. Against six measured amorphous oxides with Sn or Mg, HSE06's gaps were on average 31% too narrow, and HISS's and DD-PBE0's 12 and 15% off (root mean squares). What follows is of the same method in oxides of In, Ga and Zn alone. We found no measurement of single hops in a film, or of H⁻'s, so only H⁺'s long-range diffusion was tested. For H⁺ in crystalline In₂O₃, HSE06's diffusivity at 450 °C was 6 times the measured one, within our bar of 30 times, but its activation energy was 44% (0.21 eV) too high, which misses our bar of 25%. In amorphous InGaZnO₄, HSE06's diffusivity (a geometric mean of eight cells) was off from four measured ones by a factor of 12 (from the logarithms' root mean square), within the bar of 30, being about 12 times too low at 100 °C and 19 times too high at 400. Its activation energy was 54% (0.44 eV) over the slope through those four, which misses the bar of 25%, and the other methods' were 46 to 68% over. The search was widened after the first comparison, in which HSE06 had a factor of 14 and 61%. The four are from one study, by way of a later paper's figure, of films rich in H whose ratio we took to be 1:1:1, and don't lie on one line: deuterium's slope up to 200 °C is 0.89 eV, and H's from 300 °C is 1.29. In crystalline ZnO, where we set no bar as measured slopes disagree, HSE06's diffusivity at 300 °C was about 85 times two measured ones, which traps may lower. Models of films' anneals and transistors' drift that were built on like calculations have missed their tests against measurements."], "members": [{"member": "cell 1, site 133", "note": "Its own metals are In.", "r²SCAN": 0.64, "HSE06": 0.65, "DD-PBE0": 0.67, "HISS": 0.77, "HSE06, relaxed": 0.65}, {"member": "cell 2, site 137", "note": "Its own metals are In2. In r²SCAN it would probably ionise first.", "r²SCAN": 1.28, "HSE06": 1.34, "DD-PBE0": 1.36, "HISS": 1.47, "HSE06, relaxed": 1.33}, {"member": "cell 2, site 83", "note": "Its own metals are In2. In r²SCAN it would probably ionise first.", "r²SCAN": 1.13, "HSE06": 1.19, "DD-PBE0": 1.22, "HISS": 1.36, "HSE06, relaxed": 1.2}, {"member": "cell 3, site 121", "note": "Its own metals are In2. In r²SCAN it would probably ionise first.", "r²SCAN": 0.96, "HSE06": 0.95, "DD-PBE0": 0.96, "HISS": 1.04, "HSE06, relaxed": 0.94}, {"member": "cell 3, site 60", "note": "Its own metals are In2Al. In r²SCAN it would probably ionise first.", "r²SCAN": 1.1, "HSE06": 1.13, "DD-PBE0": 1.15, "HISS": 1.19, "HSE06, relaxed": 1.12}, {"member": "cell 4, site 117", "note": "Its own metals are In2.", "r²SCAN": 0.24, "HSE06": 0.32, "DD-PBE0": 0.35, "HISS": 0.45, "HSE06, relaxed": 0.35}, {"member": "cell 4, site 121", "note": "Its own metals are In2. In r²SCAN it would probably ionise first.", "r²SCAN": 0.8, "HSE06": 0.83, "DD-PBE0": 0.85, "HISS": 0.93, "HSE06, relaxed": 0.81}, {"member": "cell 5, site 133", "note": "Its own metals are In3.", "r²SCAN": 0.99, "HSE06": 0.98, "DD-PBE0": 0.98, "HISS": 1.0, "HSE06, relaxed": 0.98}, {"member": "cell 6, site 135", "note": "Its own metals are In.", "r²SCAN": 0.35, "HSE06": 0.36, "DD-PBE0": 0.37, "HISS": 0.42, "HSE06, relaxed": 0.34}, {"member": "cell 6, site 69", "note": "Its own metals are In2.", "r²SCAN": 0.5, "HSE06": 0.56, "DD-PBE0": 0.56, "HISS": 0.59, "HSE06, relaxed": 0.56}], "agreement": {"margin": 0.05, "all methods": {"on_each_member's_sign": {"agree": 10, "disagree": 0}, "on_each_pair's_order": {"agree": 42, "disagree": 0, "too_close_to_tell": 3}}, "HSE06 against r²SCAN": {"on_each_member's_sign": {"agree": 10, "disagree": 0}, "on_each_pair's_order": {"agree": 42, "disagree": 0, "too_close_to_tell": 3}, "mean_difference": 0.032, "mean_absolute_difference_as_percent_of_the_mean_size": 4.5, "mean_absolute_difference_in_changes_between_members_as_percent_of_their_mean_size": 8.9}, "DD-PBE0 against r²SCAN": {"on_each_member's_sign": {"agree": 10, "disagree": 0}, "on_each_pair's_order": {"agree": 42, "disagree": 0, "too_close_to_tell": 3}, "mean_difference": 0.048, "mean_absolute_difference_as_percent_of_the_mean_size": 6.3, "mean_absolute_difference_in_changes_between_members_as_percent_of_their_mean_size": 11.0}, "HISS against r²SCAN": {"on_each_member's_sign": {"agree": 10, "disagree": 0}, "on_each_pair's_order": {"agree": 42, "disagree": 0, "too_close_to_tell": 3}, "mean_difference": 0.123, "mean_absolute_difference_as_percent_of_the_mean_size": 15.4, "mean_absolute_difference_in_changes_between_members_as_percent_of_their_mean_size": 19.3}, "HSE06, relaxed against r²SCAN": {"on_each_member's_sign": {"agree": 10, "disagree": 0}, "on_each_pair's_order": {"agree": 42, "disagree": 0, "too_close_to_tell": 3}, "mean_difference": 0.029, "mean_absolute_difference_as_percent_of_the_mean_size": 4.6, "mean_absolute_difference_in_changes_between_members_as_percent_of_their_mean_size": 11.6}}}, {"quantity": "the barrier of the lowest hop found at charge −1 (from H on metal to a hydroxyl), in eV", "methods_and_checks": ["Plane-wave PAW DFT, in periodic amorphous cells of 52 to 72 metal atoms that a learned potential quenched and r²SCAN relaxed. r²SCAN found the structures, and the hybrids are single points there. DD-PBE0 has 1/ε∞ of exact exchange, and HISS is a double range-separated hybrid. \"HSE06, relaxed\" is no single point, but has each structure converged again in HSE06. At each charge DFT relaxed starting structures about the site, and for a full shell that stayed there a learned potential proposed more. The lowest form at the site was taken, which needn't be the lowest in the cell. Where hops were searched, it then settled, step by step, into any lower minimum that it reaches with its electrons kept, either over less than 0.2 eV or, if that minimum is no hop away, by a way no higher than its lowest hop. Values are for the settled form unless they say otherwise. H was searched throughout one sphere, of radius 3.5 Å about an O, so its forms lie at different places. At +1 it's a hydroxyl. At −1 it was searched as H⁻ on metal, and separately as a hydroxyl beside two electrons that metals trap within 4.2 Å of the H, and a level takes the lower of those in each method unless it says otherwise. That second search mostly began by drawing two metals together as the O between them made way, or by making room for a lone pair on any Sn, Sb or Ge. It had no learned potential, hops or settling, so how fast its form arises is unknown, and charge 0 wasn't started from it. A hop moves an O or H by over 1.5 Å to another site, or changes what an H is bonded to. It keeps any trapped electrons at every minimum and saddle on its way, and in r²SCAN has a barrier back of at least 0.15 eV. Its barrier is r²SCAN's highest saddle over the start, with no zero-point energy or correction for images. Where it has several, those within 0.1 eV of that one were tested too, and some lower ones, as where its prefactor is large. Its rate adds the waiting time over any of them that lengthens the wait by a quarter or more in some method. An untested one may still be the slowest. A rate is along that one way, and counts no time in any minimum but the start. A hop's end may fall further. A single hop may be undone, so these aren't the activation energies of diffusion. A hop is a site's lowest of its sort in r²SCAN, even where the defect would sooner ionise. A site has no value where none of that sort was converged, and may have none where its search suggests a lower one, so those that have one needn't be typical. Nor has it one in a method in which the hop is shallow, with a filled level at its start or a counted saddle over the conduction edge or within 0.3 eV of it. A random sample of defects was repeated, across some tens of amorphous oxides of In or Sn with various other cations. Against the RPA at the same structures, 227 barriers differed by 14% of their mean in r²SCAN, 8% in HSE06, 7% in DD-PBE0 and 18% in HISS (root mean squares). On average r²SCAN's were 7% lower, and HISS's 7% higher. The following tests are of the same methods in amorphous In–Ga–Zn oxides, and not in this film. Converged again in cells eight times as large, in r²SCAN at the lower cutoff, 61 barriers moved by 0.10 eV (root mean square; 12% of their mean), and most where the defect rearranges the film widely. Nine more had saddles whose filled level lay over r²SCAN's conduction edge or within 0.3 eV of it, and at least four of those ionised. Even with their electrons kept at the defect, the nine fell by 25% on average (17% in HSE06 at those structures), and two by over 75%. Nothing that this method gives for defects in this film has been checked against measurements. Against six measured amorphous oxides with Sn or Mg, HSE06's gaps were on average 31% too narrow, and HISS's and DD-PBE0's 12 and 15% off (root mean squares). What follows is of the same method in oxides of In, Ga and Zn alone. We found no measurement of single hops in a film, or of H⁻'s, so only H⁺'s long-range diffusion was tested. For H⁺ in crystalline In₂O₃, HSE06's diffusivity at 450 °C was 6 times the measured one, within our bar of 30 times, but its activation energy was 44% (0.21 eV) too high, which misses our bar of 25%. In amorphous InGaZnO₄, HSE06's diffusivity (a geometric mean of eight cells) was off from four measured ones by a factor of 12 (from the logarithms' root mean square), within the bar of 30, being about 12 times too low at 100 °C and 19 times too high at 400. Its activation energy was 54% (0.44 eV) over the slope through those four, which misses the bar of 25%, and the other methods' were 46 to 68% over. The search was widened after the first comparison, in which HSE06 had a factor of 14 and 61%. The four are from one study, by way of a later paper's figure, of films rich in H whose ratio we took to be 1:1:1, and don't lie on one line: deuterium's slope up to 200 °C is 0.89 eV, and H's from 300 °C is 1.29. In crystalline ZnO, where we set no bar as measured slopes disagree, HSE06's diffusivity at 300 °C was about 85 times two measured ones, which traps may lower. Models of films' anneals and transistors' drift that were built on like calculations have missed their tests against measurements."], "members": [{"member": "cell 2, site 137", "note": "Its own metals are In2. In r²SCAN it would probably ionise first.", "r²SCAN": 1.15, "HSE06": 1.13, "DD-PBE0": 1.15, "HISS": 1.21, "HSE06, relaxed": 1.11}, {"member": "cell 3, site 121", "note": "Its own metals are In2. In r²SCAN it would probably ionise first.", "r²SCAN": 1.1, "HSE06": 1.07, "DD-PBE0": 1.11, "HISS": 1.21, "HSE06, relaxed": 1.06}, {"member": "cell 4, site 121", "note": "Its own metals are In2. In r²SCAN it would probably ionise first.", "r²SCAN": 1.19, "HSE06": 1.05, "DD-PBE0": 1.02, "HISS": 0.96, "HSE06, relaxed": 1.07}, {"member": "cell 5, site 133", "note": "Its own metals are In3.", "HSE06": 1.41, "DD-PBE0": 1.49, "HISS": 1.72, "HSE06, relaxed": 1.42}, {"member": "cell 5, site 149", "note": "Its own metals are In2. In r²SCAN it would probably ionise first.", "HSE06": 0.99, "DD-PBE0": 1.06, "HISS": 1.28, "HSE06, relaxed": 0.99}, {"member": "cell 6, site 69", "note": "Its own metals are In2.", "r²SCAN": 0.72, "HSE06": 0.76, "DD-PBE0": 0.81, "HISS": 0.95, "HSE06, relaxed": 0.75}], "agreement": {"margin": 0.05, "all methods": {"on_each_member's_sign": {"agree": 6, "disagree": 0}, "on_each_pair's_order": {"agree": 8, "disagree": 4, "too_close_to_tell": 3}}, "DD-PBE0 against HSE06": {"on_each_member's_sign": {"agree": 6, "disagree": 0}, "on_each_pair's_order": {"agree": 11, "disagree": 0, "too_close_to_tell": 4}, "mean_difference": 0.0383, "mean_absolute_difference_as_percent_of_the_mean_size": 4.5, "mean_absolute_difference_in_changes_between_members_as_percent_of_their_mean_size": 19.2}, "HISS against HSE06": {"on_each_member's_sign": {"agree": 6, "disagree": 0}, "on_each_pair's_order": {"agree": 9, "disagree": 3, "too_close_to_tell": 3}, "mean_difference": 0.153, "mean_absolute_difference_as_percent_of_the_mean_size": 17.2, "mean_absolute_difference_in_changes_between_members_as_percent_of_their_mean_size": 72.6}, "HSE06, relaxed against HSE06": {"on_each_member's_sign": {"agree": 6, "disagree": 0}, "on_each_pair's_order": {"agree": 12, "disagree": 0, "too_close_to_tell": 3}, "mean_difference": -0.00167, "mean_absolute_difference_as_percent_of_the_mean_size": 1.1, "mean_absolute_difference_in_changes_between_members_as_percent_of_their_mean_size": 7.3}, "r²SCAN against HSE06": {"on_each_member's_sign": {"agree": 4, "disagree": 0}, "on_each_pair's_order": {"agree": 3, "disagree": 0, "too_close_to_tell": 3}, "mean_difference": 0.0375, "mean_absolute_difference_as_percent_of_the_mean_size": 5.7, "mean_absolute_difference_in_changes_between_members_as_percent_of_their_mean_size": 48.7}}}]}